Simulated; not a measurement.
{"formula": "Y2Ni3PtP4", "space_group": "P-4m2", "property": "optical response and colour of a metal", "method": {"name": "r²SCAN", "program": "dft", "known_error": "In our tests on 21 metals, its reflectance near 633 nm missed the measured one by 4 percentage points in the median, but by 19 to 28 in copper, TiN and AuAl₂, and in an earlier test by 38 in VN."}, "notes": ["The spectrum is that of independent particles, without local fields or spin–orbit coupling. The free electrons' damping isn't calculated, but taken as 0.1 eV. The transitions between bands are smeared by 0.1 eV, and their lifetimes, which would smooth peaks and dips, are left out.", "A reflectance is a flat surface's at normal incidence, and the colour is that of its mirror reflection in daylight. They and ε are means over polarisations. The film is free-standing and has that mean ε, and the sunlight is AM1.5G. The sphere is far smaller than the wavelength, and a value for a range is a mean over photon energy.", "The lowest plasmon is taken as the first energy at which ε₁ rises through zero with an ε₂ under 2, or under 5 if that zero is sharp. The strongest peak of energy loss can lie far higher. Over 8 eV ε₁ often grazes zero, so the plasmon can be many eV wide, and another zero could have counted. Its energy hasn't been tested against measurement."], "values": {"unscreened_plasma_energy_of_free_electrons_eV": 3.93, "least_unscreened_plasma_energy_over_polarisations_eV": 3.2, "polarisation_of_plasmon_and_onset": "across c", "lowest_plasmon_eV": 18.75, "interband_onset_eV": null, "reflectance_percent": {"450 nm": 49, "550 nm": 48, "633 nm": 51, "650 nm": 51}, "permittivity_at_633_nm": {"ε1": 2.6, "ε2": 19}, "interband_ε2": {"0.5 eV": 42, "0.75 eV": 32, "1 eV": 39, "1.25 eV": 25, "1.5 eV": 17, "2 eV": 19, "3 eV": 12, "5 eV": 8.6}, "colour_CIELAB": {"L*": 76, "a*": 2, "b*": 0, "C*": 2}, "sunlight_absorbed_by_an_opaque_piece_percent": 46, "daylight_through_a_10_nm_film_percent": 26, "width_of_hyperbolic_range_eV": 0.0, "absorption_of_a_small_sphere_in_water_um2_per_um3": {"400 to 700 nm": 16, "700 to 1350 nm": 6.2}, "mean_interband_ε2_from_800_to_2500_nm": 30}, "structure": {"cell": {"a": 4.045, "c": 9.093}, "sites": [["Y", "2g", 0, 0.5, 0.26], ["Ni", "1a", 0, 0, 0], ["Ni", "2g", 0, 0.5, 0.6121], ["Pt", "1b", 0.5, 0.5, 0], ["P", "1c", 0.5, 0.5, 0.5], ["P", "1d", 0, 0, 0.5], ["P", "2g", 0, 0.5, 0.8585]], "relaxed_in": "r²SCAN", "starting_structure": "a calculated one from the Alexandria database"}, "ground_state": {"method": "r²SCAN", "program": "dft", "energy_above_hull_meV_per_atom": 93, "magnetic_order": "none"}, "notes_on_the_results": {"notes": ["The free electrons' plasma energy is 3.93 eV (4.2 across c and 3.2 along c). The plasmon is given for light polarised across c, where the crystal conducts best. That polarisation's ε₁ first rises through zero at 1.48 eV, but with an ε₂ of 18 that is too damped to count as a plasmon. The lowest zero that is sharp, or has little loss, is the plasmon at 18.75 eV.", "For light polarised across c, the ε₂ of the transitions between bands is already over 1 at 0.3 eV, the lowest energy that is looked at, so no onset is given. A clear window, in which it stays under 1 just above the plasmon, is looked for only where the plasmon lies under 5 eV.", "The absorption of a small sphere of it in water has no strong, clear peak between 0.5 and 5 eV, but rises to 45 μm² per μm³ by 5 eV. The sphere's plasmon needs ε₁ near −3.5 and a small ε₂.", "From 5.58 eV to 6.25 eV, ε₁ is negative for one polarisation and positive for another, and that is the widest of several such stretches. But to count as hyperbolic it has to be larger in size than ε₂ in both, and no such range is 0.05 eV wide. Within that stretch it comes nearest at 5.96 eV, where ε is −0.99 + 7.6i across c and 1.0 + 6.6i along c."]}, "run_times": {"this_property": ["r²SCAN single point with independent-particle optics (10 atoms, 384 k-points, 192-point k-mesh for the optics, 134 bands, k·p interpolation between the k-points): 89 s on 4 vCPUs (AMD EPYC)."]}}